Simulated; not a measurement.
{"formula": "CdGeN2", "space_group": "I-42d", "property": "orbital make-up of the electronic states", "method": {"name": "r²SCAN, with Löwdin's projections of the states", "program": "our DFT code", "known_error": "In our tests on 61 crystals, our DFT code and VASP agreed within 0.05 eV on a centre and 1 point on a share nine times in ten, but another choice of orbitals often changes a share by 10 to 60% of itself, and typically moves a centre by 0.1 eV, or by 0.3 for an early metal's d and 0.7 for a metal's p."}, "notes": ["Our DFT code projects the states on free atoms' orbitals, made orthogonal by Löwdin's method, and our own script averages over energy, so counts and shares are approximate.", "A shell's centre is the mean energy of the middle 80% of its filled states, over all its element's atoms, and its marks are the means around their 10% and 90% points. Its count includes its share of the bonds, so a formally empty shell has one too.", "What a shell has below the lowest energy that is counted, as in the 2s bands of N, O and F, is left out, so its count can be short.", "In our tests against measurement (in arXiv:1505.05245 and arXiv:2007.11150), r²SCAN put the d states of Zn and Cd 1.6 to 3.2 eV too high.", "Energies are from the valence-band top, and states are counted down to −12 eV, or −17 for Cd 4d and Ge 4s. A shell may have gaps between its marks, so its centre is a mean and needn't be a level. Weight in a distant band can pull a mark far out, and the centre too.", "The shares of the highest filled and the lowest empty state are means over any states that are degenerate with them. Those within 0.3 eV can differ, since a flatter band nearby can outweigh that state.", "The remaining notes are on the crystal's structure and ground state.", "The gap in r²SCAN is typically 20 to 30% too narrow, by our tests."], "caution": "Some of these results are doubtful; see the notes after them.", "values": {"filled_shells": {"Cd 4d": {"electrons_per_atom": 10.0, "centre_eV": -7.24, "lower_mark_eV": -7.8, "upper_mark_eV": -5.9}, "Ge 4s": {"electrons_per_atom": 1.0, "centre_eV": -10.75, "lower_mark_eV": -16.4, "upper_mark_eV": -5.2}, "Ge 4p": {"electrons_per_atom": 1.3, "centre_eV": -4.32, "lower_mark_eV": -7.4, "upper_mark_eV": -1.9}, "N 2p": {"electrons_per_atom": 4.5, "centre_eV": -2.68, "lower_mark_eV": -7.0, "upper_mark_eV": -0.4}}, "shares_within_0.3_eV_of_the_valence_band_top_percent": {"N 2p": 88, "Cd 4d": 6, "Ge 4p": 1, "the rest": 4}, "shares_within_0.3_eV_of_the_conduction_band_bottom_percent": {"Ge 4s": 12, "N 2p": 10, "the rest": 78}, "shares_of_the_highest_filled_state_percent": {"N 2p": 91, "Cd 4d": 6, "the rest": 3}, "shares_of_the_lowest_empty_state_percent": {"Ge 4s": 13, "N 2p": 1, "the rest": 86}}, "structure": {"cell": {"a": 4.92, "c": 8.624}, "sites": [["Cd", "4a", 0, 0, 0], ["Ge", "4b", 0, 0, 0.5], ["N", "8d", 0.3186, 0.25, 0.125]], "relaxed_in": "r²SCAN", "starting_structure": "a calculated one from the Materials Project"}, "ground_state": {"method": "r²SCAN", "program": "our DFT code", "energy_above_hull_meV_per_atom": 10, "magnetic_order": "none"}, "notes_on_the_results": {"notes": ["The rest of the states lies in shells that aren't named, such as most elements' outer s, or in no orbital, as between the atoms. At the conduction-band bottom it is so large that the named shells are a poor description. Most metals' empty p shells aren't projected on, so their neighbours' counts and shares take in part of that weight.", "The remaining notes are on the crystal's structure and ground state.", "The crystal lies 10 meV per atom above another structure of this formula, one from the Materials Project in space group Pna2_1."]}, "run_times": {"this_property": ["Our DFT code, r²SCAN single point with density of states (8 atoms, 6×6×6 k-mesh, 13×13×13 k-mesh for the density of states): 9 s on 16 vCPUs (AMD EPYC)."]}}